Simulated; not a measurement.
{"formula": "NiMn15O32", "space_group": "R-3m", "property": "refractive index and optical absorption", "method": {"name": "r²SCAN+U by independent particles, moved to HSE06's gap, without excitons, local fields, phonons or spin–orbit coupling", "program": "dft", "known_error": "In our test on pyrite, in which so large a shift was set by d levels, this method put the edge of absorption over 1 eV too high."}, "notes": ["In a magnet one shift for all transitions is crude, and those within an ion's own shell, which colour many such crystals, are missing.", "The onsets share the error of HSE06's gap. In our tests on 44 magnetic insulators of 3d metals, HSE06 missed the measured gap, mostly an edge of absorption, by 0.7 eV on average, and was usually too wide.", "The remaining notes are on the crystal's structure and ground state.", "In our tests on oxides, the gap in r²SCAN with a U missed measured ones by 0.5 eV on average, and was about as often too wide as too narrow.", "r²SCAN+U can choose the wrong magnetic order, or give one to a crystal that really has none."], "caution": "Some of these results are doubtful; see the notes after them.", "values": {"refractive_index_at_long_wavelengths": 2.45, "electronic_permittivity": 6.02, "refractive_index_at_589_nm": 2.61, "refractive_index_at_589_nm_by_polarisation": {"across c": 2.6, "along c": 2.63}, "birefringence_at_long_wavelengths": 0.02, "birefringence_at_589_nm": 0.035, "abbe_number": 12, "onset_of_direct_absorption_at_1_per_μm_eV": 3.17, "onset_above_band_gap_eV": 0.17, "onset_of_direct_absorption_at_10_per_μm_eV": 3.75, "direct_absorption_at_589_nm_per_μm": 0, "efficiency_of_an_ideal_solar_cell_0.5_μm_thick_by_direct_absorption_percent": 2.8}, "structure": {"cell": {"a": 11.412, "c": 13.901}, "sites": [["Ni", "3a", 0, 0, 0], ["Mn", "9e", 0.5, 0, 0], ["Mn", "18g", 0.2499, 0, 0.5], ["Mn", "18h", 0.0833, 0.9167, 0.1651], ["O", "6c", 0, 0, 0.2345], ["O", "18h", 0.0732, 0.9268, 0.9142], ["O", "18h", 0.0928, 0.9072, 0.4213], ["O", "18h", 0.167, 0.833, 0.0968], ["O", "36i", 0.0191, 0.2592, 0.2447]], "relaxed_in": "r²SCAN+U (U = 2.4 eV on Ni and 1.7 eV on Mn)", "starting_structure": "a calculated one from the Materials Project"}, "ground_state": {"method": "r²SCAN+U", "program": "dft", "energy_above_hull_meV_per_atom": 81, "magnetic_order": "ferromagnetic"}, "notes_on_the_results": {"notes": ["The shift to HSE06's gap, of 1.23 eV, is probably set by d or f levels. It would then be false for the other transitions, and this spectrum far from the real one.", "Every transition is moved up by 1.23 eV, which makes the least direct gap 3.11 eV, as in HSE06. The band gap in HSE06 is 3.00 eV, and without phonons nothing is absorbed between the two. The calculated cell is nearly 4 copies of a smaller one, whose bands it folds together, so the least direct gap here may be an indirect gap of that smaller cell.", "The transition across r²SCAN+U's least direct gap, at Γ in this cell's folded zone, is forbidden or nearly so: its Kane energy 2|p|²/m is under 0.01 eV. The first transition at that point whose mean Kane energy is 1 eV or more lies 0.49 eV higher.", "The polarisations' onsets lie close together: their spread, from where one reaches 1 per μm to where all do, is 0.07 eV.", "Up to 10 eV, the mean ε₂, smoothed by 0.1 eV, has peaks of 10 at 4.9 eV, 9.9 at 5.4 eV, 8.4 at 7.1 eV and 4.5 at 8.7 eV.", "Sunlight (AM1.5G) offers 1.8 mA/cm² above the band gap of 3.00 eV, of which a film 500 nm thick on a mirror, with no reflection at its front, absorbs 1.1 by direct transitions. With only the radiative loss of a perfect absorber with that gap, a film's efficiency would be 2.8%.", "If this gap lies between the filled and the empty d levels of Ni, HSE06 may overstate it, since in pyrite it sets such levels over 1 eV farther apart than GW does (Zhang and Jiang, 2021, Front. Chem. 9, 747972). The onsets would then be too high, and the index too low."]}, "run_times": {"this_property": ["HSE06 single point with band energies, 2 runs (48 atoms, 3×3×3 k-mesh, spin-polarised): 1.8 min (bands at 1 k-point) and 2.7 min (bands at 3 k-points) on 32 vCPUs (Intel Xeon).", "r²SCAN+U single point with independent-particle optics (48 atoms, 100 k-points, 442 bands, k·p interpolation between the k-points, spin-polarised): 5.5 min on 16 vCPUs (Intel Xeon).", "r²SCAN+U single point with independent-particle optics (48 atoms, 100 k-points, 1 k-point for the optics, 144 empty bands, spin-polarised): 3.2 min on 16 vCPUs (Intel Xeon).", "Together these used 4.7 vCPU-hours."]}}